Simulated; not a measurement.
{"formula": "ZrNiBN", "space_group": "P4/nmm", "property": "relaxed structure and formation energy", "method": {"name": "r²SCAN", "program": "dft", "known_error": "On compounds other than oxides and halides in our tests, it missed measured formation enthalpies by 0.06 eV per atom and volumes by 1.6% on average. Its competing phases and elements may have used any of our builds. Put on one zero, their energies agreed within 0.13 meV per atom in nine of ten, but about one magnetic run in fifty ended in another state."}, "notes": ["A learned potential took the relaxation's first steps, and DFT finished it. No distortion of lower symmetry was looked for, except any that an order of spins or orbitals brings, so the crystal may be unstable against one.", "The hull is built from a list of measured and predicted phases of these elements, in the same method. Most of those were relaxed by a learned potential and then loosely by DFT, which in a few left the potential's cell as it was.", "In our tests the cohesive energies of 22 transition metals missed by 0.4 eV per atom on average, and a compound carries its elements' errors in proportion.", "The states at the Fermi level are averaged over about 0.1 eV.", "Our list of phases has no other structure of this formula, so none was compared."], "values": {"formation_energy_eV_per_atom": -1.134, "energy_above_hull_meV_per_atom": 47, "cohesive_energy_eV_per_atom": 6.46, "band_gap_eV": 0.0, "states_at_fermi_level_per_eV_per_atom": 0.35, "unenhanced_sommerfeld_coefficient_mJ_per_K2_per_mol_of_atoms": 0.82, "density_g_per_cm3": 7.14, "volume_Å3_per_atom": 10.16, "magnetic_order": "none", "dimensions_of_bonding": 3, "is_polar": false, "nearest_neighbours_Å": {"B–N": 1.49, "Ni–B": 2.07, "Zr–N": 2.22}, "neighbours": {"Zr": "5 N (1 at 2.22 and 4 at 2.39 Å), 4 B at 2.62 Å, 4 Ni at 2.89 Å and 8 Zr (4 at 3.34 and 4 at 3.49 Å)", "Ni": "4 B at 2.07 Å, 4 Ni at 2.36 Å and 4 Zr at 2.89 Å [NiB₄ tetrahedron]", "B": "1 N at 1.49 Å, 4 Ni at 2.07 Å and 4 Zr at 2.62 Å", "N": "1 B at 1.49 Å and 5 Zr (1 at 2.22 and 4 at 2.39 Å)"}, "lowest_mixture_of_other_formulas": [{"formula": "Zr3Ni20B6", "space_group": "Fm-3m", "share_of_atoms": 0.362, "formation_energy_eV_per_atom": -0.426, "structure_is_from": "the Materials Project"}, {"formula": "ZrN", "space_group": "P6_3/mmc", "share_of_atoms": 0.333, "formation_energy_eV_per_atom": -1.953, "structure_is_from": "our own calculations"}, {"formula": "BN", "space_group": "P6_3/mmc", "share_of_atoms": 0.167, "formation_energy_eV_per_atom": -1.379, "structure_is_from": "the Materials Project"}, {"formula": "ZrB2", "space_group": "P6/mmm", "share_of_atoms": 0.138, "formation_energy_eV_per_atom": -1.063, "structure_is_from": "the Materials Project"}], "energy_above_that_mixture_meV_per_atom": 47}, "structure": {"origin_choice": 2, "cell": {"a": 3.338, "c": 7.296}, "sites": [["Zr", "2c", 0.25, 0.25, 0.3236], ["Ni", "2a", 0.75, 0.25, 0], ["B", "2c", 0.25, 0.25, 0.8321], ["N", "2c", 0.25, 0.25, 0.628]], "relaxed_in": "r²SCAN", "before_relaxation": {"source": "a calculated one from the Alexandria database", "space_group": "P4/nmm", "origin_choice": 2, "cell": {"a": 3.364, "c": 7.34}, "sites": [["Zr", "2c", 0.25, 0.25, 0.3246], ["Ni", "2a", 0.75, 0.25, 0], ["B", "2c", 0.25, 0.25, 0.8324], ["N", "2c", 0.25, 0.25, 0.6295]]}}, "notes_on_the_results": {"notes": ["Through its 5 N, Zr shares edges with 8 Zr, and corners with 4 Zr (Zr–N–Zr 163°). That count leaves out Ni and B.", "The formation energy is relative to ω-Zr (lower in r²SCAN than its usual form), ferromagnetic fcc Ni, α-rhombohedral B and N₂ molecules.", "The ZrN in the mixture lies 16 meV per atom below a measured form, which is in space group Fm-3m (COD 1538058).", "No lower state came from starting with parallel or opposed spins. The relaxation ended with a net 0.08 μB in its cell of 8 atoms, which counts as only a trace, so the final run had no spin."]}, "run_times": {"relaxation_and_ground_state": ["The learned potential PET-OMat, first guess at the structure, which DFT may not use (8 atoms): 10 s on 4 vCPUs (Intel Xeon).", "r²SCAN single point, 11 runs: from 7 s (8 atoms, 384 k-points, light settings) to 24 s (16 atoms, 256 k-points, spin-polarised, light settings) on 4 vCPUs (AMD EPYC), summing to 2.2 min.", "r²SCAN single point, 2 runs (16 atoms, spin-polarised, light settings): 10 s (243 k-points) and 12 s (256 k-points) on 16 vCPUs (AMD EPYC).", "r²SCAN relaxation, 3 runs (8 atoms): from 9 s (1,152 k-points, 4 steps) to 11 s (486 k-points, spin-polarised, 6 steps) on 16 vCPUs (AMD EPYC), summing to 31 s.", "r²SCAN single point with band energies (8 atoms, 576 k-points, bands at 228 k-points): 17 s on 4 vCPUs (AMD EPYC).", "Together these used 25 vCPU-minutes."]}}